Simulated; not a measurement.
{"formula": "SrCaF4", "space_group": "P4/mmm", "property": "lattice thermal conductivity", "of": {"temperature_K": 300}, "method": {"name": "the phonons' Boltzmann equation with three-phonon, four-phonon and isotope scattering, and wave-like tunnelling between branches, on forces from r²SCAN", "program": "The DFT code, phono3py 4.13 and FourPhonon 1.3, with our own scripts for the force constants", "known_error": "In our test of r²SCAN near 300 K on 44 crystals that are bonded in three dimensions, it lay typically 13% above single crystals' measured values and 50% above polycrystals', and one in ten was off by a factor of 2."}, "notes": ["Sr and Ca are ordered here on sites with like surroundings, over which a real sample may mix them at random. The conductivity is the ordered model's. Scattering by disorder is left out, so the disordered alloy's may be several times lower, above all where it mixes unlike masses.", "The conductivity is a mean over directions, for the perfect lattice as it is at 0 K, whether or not that survives to this temperature.", "The force constants were fitted to the forces in 108 randomly displaced supercells, with Born charges found by perturbation theory with r²SCAN.", "The strongest bonds set the cubic forces' share, which says little of a loosely held atom.", "The carriers' medians are weighted by the heat that each mode carries, and that of the free path needn't be the product of the other two. These medians follow whichever modes still carry the heat, so more scattering can raise them.", "Branches are counted from the lowest at each wavevector.", "The phonons' mesh has 2,025 wavevectors, and a listed mode's share of the heat is that of all its equivalent wavevectors together. The modes nearest Γ also stand for the longer waves that the mesh misses, so their shares, and those of the lowest frequencies, depend on the mesh.", "Tunnelling between branches is in the conductivity, and is left out of the shares of the heat and of the medians.", "Wavevectors q are in the reciprocal axes of the conventional cell.", "The remaining notes are on the crystal's structure and ground state.", "The gap of a halide in r²SCAN is typically 25 to 35% too narrow, by our tests."], "structure": {"cell": {"a": 3.964, "c": 5.647}, "sites": [["Sr", "1a", 0, 0, 0], ["Ca", "1d", 0.5, 0.5, 0.5], ["F", "4i", 0, 0.5, 0.2626]], "relaxed_in": "r²SCAN", "starting_structure": "a calculated one from the Open Quantum Materials Database"}, "values": {"conductivity_W_per_m_K": 5.9, "conductivity_by_axis_W_per_m_K": {"a": 6.5, "b": 6.5, "c": 4.8}, "isotopically_pure_conductivity_W_per_m_K": 5.9, "conductivity_in_100_nm_grains_W_per_m_K": 4.3, "conductivity_by_axis_within_one_100_nm_grain_W_per_m_K": {"a": 4.7, "b": 4.7, "c": 3.6}, "frequency_below_which_heat_is_carried_in_100_nm_grains_cm-1": {"50%": 105, "90%": 261}, "percent_of_heat_by_the_lowest_three_branches_in_100_nm_grains": 63, "lattice_thermal_diffusivity_mm2_per_s": 2.4, "isochoric_heat_capacity_MJ_per_m3_K": 2.5, "heat_carriers": {"median_free_path_nm": 14, "median_speed_km_per_s": 3.0, "median_lifetime_ps": 4.4, "percent_of_heat_capacity_that_carries_half_the_heat": 1.6}, "frequency_below_which_heat_is_carried_cm-1": {"50%": 80, "90%": 242}, "percent_of_heat_by_frequency_cm-1": {"0 to 50": 35, "50 to 100": 26, "100 to 150": 14, "150 to 200": 8, "200 to 250": 8, "250 to 300": 7, "over 300": 2}, "percent_of_heat_by_branch": {"1": 15, "2": 35, "3": 23, "4": 4, "5": 4, "6": 3, "7 to 18": 17}, "modes_that_carry_the_most_heat": [{"branch": 2, "at": "q = (1/15, 0, 0)", "equivalent_wavevectors": 4, "frequency_cm-1": 20, "speed_km_per_s": 3.5, "lifetime_ps": 270, "percent_of_heat": 9.3}, {"branch": 3, "at": "q = (0, 0, 1/9)", "equivalent_wavevectors": 2, "frequency_cm-1": 41, "speed_km_per_s": 6.2, "lifetime_ps": 43, "percent_of_heat": 2.9}, {"branch": 2, "at": "q = (1/15, 1/15, 1/9)", "equivalent_wavevectors": 8, "frequency_cm-1": 37, "speed_km_per_s": 3.5, "lifetime_ps": 45, "percent_of_heat": 2.6}, {"branch": 3, "at": "q = (1/15, 0, 0)", "equivalent_wavevectors": 4, "frequency_cm-1": 32, "speed_km_per_s": 5.7, "lifetime_ps": 26, "percent_of_heat": 2.5}, {"branch": 2, "at": "q = (1/15, 0, 1/9)", "equivalent_wavevectors": 8, "frequency_cm-1": 30, "speed_km_per_s": 3.4, "lifetime_ps": 37, "percent_of_heat": 2.3}, {"branch": 3, "at": "q = (1/15, 1/15, 0)", "equivalent_wavevectors": 4, "frequency_cm-1": 48, "speed_km_per_s": 6.0, "lifetime_ps": 22, "percent_of_heat": 1.9}, {"branch": 3, "at": "q = (1/15, 0, 1/9)", "equivalent_wavevectors": 8, "frequency_cm-1": 49, "speed_km_per_s": 5.7, "lifetime_ps": 11, "percent_of_heat": 1.9}, {"branch": 2, "at": "q = (2/15, 1/15, 1/9)", "equivalent_wavevectors": 16, "frequency_cm-1": 47, "speed_km_per_s": 3.3, "lifetime_ps": 14, "percent_of_heat": 1.2}], "heat_capacity_weighted_anharmonic_linewidth_percent_of_frequency": 3.3, "cubic_forces_at_classical_thermal_displacements_percent_of_harmonic": 20, "four_phonon_percent_of_heat_carrying_phonons_scattering": 10, "tunnelling_percent_of_conductivity": 6}, "measured": ["Measured on SrCaF4 (alloy, Fm-3m): thermal conductivity 3.38 W/(m K) (295 K)."], "ground_state": {"method": "r²SCAN", "program": "dft", "energy_above_hull_meV_per_atom": 16, "magnetic_order": "none"}, "notes_on_the_results": {"notes": ["The conductivity would be 12% higher without four-phonon scattering, and 1% lower in the relaxation-time approximation.", "Our own correction for the longest sound waves, which phono3py's mesh samples poorly, gives 10% of the conductivity.", "The grains' walls are taken to scatter every phonon. The conductivity in grains includes 0.38 W/(m K) of tunnelling, which was calculated again with the walls' scattering added to the modes' widths. The values by axis within one grain include tunnelling.", "Tunnelling isn't calculated again for the mean values without four-phonon scattering and with one isotope of each element, but is held at 0.38 W/(m K).", "By the fitted force constants, the lowest optical mode at Γ is 154 cm⁻¹, moving the atoms mostly along c, with 100% of its kinetic energy on F; and the lowest mode of the waves that double the cell, at Z, is 71 cm⁻¹, moving the atoms mostly perpendicular to c, with 67% of its kinetic energy on Sr and 33% on F. A mode can be low because its atoms are heavy, so these shares needn't show which atom is held most loosely.", "A separate calculation of its harmonic spectrum, by frozen waves, found no imaginary mode at its own wavevectors."]}, "run_times": {"this_property": ["Drawing of randomly displaced supercells: 1 s on 4 vCPUs (AMD EPYC).", "r²SCAN single point, 112 runs: from 6 s (18 atoms, 9 k-points) to 18 s (30 atoms, 18 k-points) on 4 vCPUs (AMD EPYC), summing to 18 min.", "r²SCAN DFPT permittivity and Born charges with their ground state (6 atoms, 96 k-points, further k-points of its own for the field's response): 9 s on 4 vCPUs (AMD EPYC).", "phono3py and FourPhonon, phonon Boltzmann transport with three-phonon scattering and randomly sampled four-phonon processes, after a fit of force constants to given forces (6 atoms, 2,025 three-phonon q-points): 3.5 min on 16 vCPUs (Intel Xeon).", "Together these used 2.2 vCPU-hours."]}}